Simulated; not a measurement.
{"material": "amorphous La₀.₆Nb₀.₄O₁.₉ on GaN", "family": "amorphous insulators on GaN and silicon carbide", "design": {"channel": "GaN", "host": "La", "guest": "Nb", "share": 0.4, "nitrogen": 0}, "what": "one periodic stack of amorphous La₀.₆Nb₀.₄O₁.₉ and GaN(0001), with two interfaces", "formula": "Ga120La20Nb14H18N120O74", "method": "Quenched from the melt with the learned potential PET-MAD, and partly relaxed in r²SCAN with the channel's inner planes held. The barriers use this stack's line-up, HSE06 edges for the channel, and dielectric-dependent PBE0 edges for the vibrating glass. The channel is two mirrored halves, whose backs are capped with hydrogen and face each other across a gap.", "check_against_measurements": {"summary": "Barriers for holes were compared with 18 photoemission values from three groups, mostly of simple oxides on GaN. A change of insulator within one group's values was 0.63 eV off, against 1.03 eV for predicting no change, but among the metal oxides alone it was hardly better than predicting no change. Barriers for electrons failed the same check (1.6 eV off, no better than no change), and oxynitrides, the interface's own dipole and the other properties are unchecked.", "properties": {"barrier for holes": {"bar": "missed, with an error in a change of 0.63 eV, where 0.5 was allowed and predicting no change gives 1.03", "least_change_taken_as_resolved": "0.65 eV"}}, "failed": {"barrier for electrons": "an error in a change of 1.63 eV, against a bar of 0.50 and 1.60 for predicting no change"}}, "known_limit": "Against 12 measured cases on GaN and SiC, ten of this method's conduction edges were within about 0.8 eV, as often high as low. MgO's was about 3 eV too low, and that of an oxide of Al and Ti 1.5 eV too high. So a change in the barrier for electrons between insulators was no better than predicting none.", "caveats": ["By our own rule, a cell is partly crystallised if its cations' strongest Bragg peak is over half a perfect crystal's. Glassy ones have 0.15 to 0.4 of it, and some lie between.", "The hybrid's gaps of these glasses can miss those of real films by about 2 eV either way. Silica's is 9.9 eV against a measured 8.9 (Afanas'ev and Stesmans, 2000), and MgO's barriers on GaN are 2.3 eV for holes and 0.1 for electrons, against a measured 1.2 and 2.8 (Supardan and colleagues, 2019)."], "against_photoemission": "This very pair wasn't compared. In the check's La₂O₃ on GaN, the barrier for holes is 0.97 eV below one group's measured value. This design may miss by another amount.", "quench_ps": 13.8, "partly_crystallised": false, "strongest_bragg_peak_of_the_cations": 0.251, "barriers_ev": {"electrons": 1.524, "holes": 0.707}, "r2scan_gap_at_one_k_point_ev": 2.341, "largest_force_left_ev_angstrom": 0.085, "structure_from_learned_potential": {"lattice_angstrom": [[9.567, 5.524, 0.0], [-9.567, 5.524, 0.0], [0.0, 0.0, 46.355]], "sites_fractional": [["Ga", 0.9896, 0.4976, 0.6098], ["Ga", 0.1659, 0.8313, 0.606], ["Ga", 0.0003, 0.9988, 0.6042], ["Ga", 0.1668, 0.3321, 0.607], ["Ga", 0.3349, 0.666, 0.6043], ["Ga", 0.328, 0.168, 0.6058], ["Ga", 0.5079, 0.5005, 0.6054], ["Ga", 0.6663, 0.837, 0.606], ["Ga", 0.497, 0.9972, 0.6036], ["Ga", 0.6542, 0.323, 0.6077], ["Ga", 0.8314, 0.6678, 0.6029], ["Ga", 0.8331, 0.1668, 0.5981], ["N", 0.1622, 0.6611, 0.5936], ["N", 0.3301, 0.9999, 0.592], ["N", 0.1619, 0.167, 0.591], ["N", 0.3342, 0.4972, 0.5928], ["N", 0.4993, 0.8324, 0.5902], ["N", 0.4956, 0.3292, 0.5909], ["N", 0.6672, 0.6732, 0.5909], ["N", 0.8343, 0.0001, 0.5911], ["N", 0.665, 0.1643, 0.5911], ["N", 0.8241, 0.4938, 0.5926], ["N", 0.0021, 0.8341, 0.5906], ["N", 0.0009, 0.3366, 0.593], ["Ga", 0.1656, 0.6658, 0.5502], ["Ga", 0.3321, 0.0001, 0.5495], ["Ga", 0.1666, 0.1672, 0.5492], ["Ga", 0.3339, 0.4992, 0.5499], ["Ga", 0.5002, 0.833, 0.5487], ["Ga", 0.4996, 0.3327, 0.5494], ["Ga", 0.6663, 0.6674, 0.549], ["Ga", 0.8333, 0.9981, 0.5483], ["Ga", 0.6649, 0.167, 0.5484], ["Ga", 0.832, 0.4983, 0.5502], ["Ga", 0.0009, 0.8335, 0.5488], ["Ga", 0.0027, 0.3363, 0.5493], ["N", 0.0, 0.5, 0.5354], ["N", 0.1667, 0.8333, 0.5354], ["N", 0.0, 0.0, 0.5354], ["N", 0.1667, 0.3333, 0.5354], ["N", 0.3333, 0.6667, 0.5354], ["N", 0.3333, 0.1667, 0.5354], ["N", 0.5, 0.5, 0.5354], ["N", 0.6667, 0.8333, 0.5354], ["N", 0.5, 0.0, 0.5354], ["N", 0.6667, 0.3333, 0.5354], ["N", 0.8333, 0.6667, 0.5354], ["N", 0.8333, 0.1667, 0.5354], ["Ga", 0.0, 0.5, 0.4932], ["Ga", 0.1667, 0.8333, 0.4932], ["Ga", 0.0, 0.0, 0.4932], ["Ga", 0.1667, 0.3333, 0.4932], ["Ga", 0.3333, 0.6667, 0.4932], ["Ga", 0.3333, 0.1667, 0.4932], ["Ga", 0.5, 0.5, 0.4932], ["Ga", 0.6667, 0.8333, 0.4932], ["Ga", 0.5, 0.0, 0.4932], ["Ga", 0.6667, 0.3333, 0.4932], ["Ga", 0.8333, 0.6667, 0.4932], ["Ga", 0.8333, 0.1667, 0.4932], ["N", 0.1667, 0.6667, 0.4794], ["N", 0.3333, 1.0, 0.4794], ["N", 0.1667, 0.1667, 0.4794], ["N", 0.3333, 0.5, 0.4794], ["N", 0.5, 0.8333, 0.4794], ["N", 0.5, 0.3333, 0.4794], ["N", 0.6667, 0.6667, 0.4794], ["N", 0.8333, 1.0, 0.4794], ["N", 0.6667, 0.1667, 0.4794], ["N", 0.8333, 0.5, 0.4794], ["N", 0.0, 0.8333, 0.4794], ["N", 1.0, 0.3333, 0.4794], ["Ga", 0.1667, 0.6667, 0.4372], ["Ga", 0.3333, 1.0, 0.4372], ["Ga", 0.1667, 0.1667, 0.4372], ["Ga", 0.3333, 0.5, 0.4372], ["Ga", 0.5, 0.8333, 0.4372], ["Ga", 0.5, 0.3333, 0.4372], ["Ga", 0.6667, 0.6667, 0.4372], ["Ga", 0.8333, 1.0, 0.4372], ["Ga", 0.6667, 0.1667, 0.4372], ["Ga", 0.8333, 0.5, 0.4372], ["Ga", 0.0, 0.8333, 0.4372], ["Ga", 1.0, 0.3333, 0.4372], ["N", 0.0, 0.5, 0.4234], ["N", 0.1667, 0.8333, 0.4234], ["N", 0.0, 0.0, 0.4234], ["N", 0.1667, 0.3333, 0.4234], ["N", 0.3333, 0.6667, 0.4234], ["N", 0.3333, 0.1667, 0.4234], ["N", 0.5, 0.5, 0.4234], ["N", 0.6667, 0.8333, 0.4234], ["N", 0.5, 0.0, 0.4234], ["N", 0.6667, 0.3333, 0.4234], ["N", 0.8333, 0.6667, 0.4234], ["N", 0.8333, 0.1667, 0.4234], ["Ga", 0.0, 0.5, 0.3812], ["Ga", 0.1667, 0.8333, 0.3812], ["Ga", 0.0, 0.0, 0.3812], ["Ga", 0.1667, 0.3333, 0.3812], ["Ga", 0.3333, 0.6667, 0.3812], ["Ga", 0.3333, 0.1667, 0.3812], ["Ga", 0.5, 0.5, 0.3812], ["Ga", 0.6667, 0.8333, 0.3812], ["Ga", 0.5, 0.0, 0.3812], ["Ga", 0.6667, 0.3333, 0.3812], ["Ga", 0.8333, 0.6667, 0.3812], ["Ga", 0.8333, 0.1667, 0.3812], ["N", 0.1667, 0.6667, 0.3674], ["N", 0.3333, 1.0, 0.3674], ["N", 0.1667, 0.1667, 0.3674], ["N", 0.3333, 0.5, 0.3674], ["N", 0.5, 0.8333, 0.3674], ["N", 0.5, 0.3333, 0.3674], ["N", 0.6667, 0.6667, 0.3674], ["N", 0.8333, 1.0, 0.3674], ["N", 0.6667, 0.1667, 0.3674], ["N", 0.8333, 0.5, 0.3674], ["N", 0.0, 0.8333, 0.3674], ["N", 1.0, 0.3333, 0.3674], ["H", 0.3333, 1.0, 0.3453], ["H", 0.1667, 0.1667, 0.3453], ["H", 0.3333, 0.5, 0.3453], ["H", 0.5, 0.8333, 0.3453], ["H", 0.6667, 0.6667, 0.3453], ["H", 0.6667, 0.1667, 0.3453], ["H", 0.8333, 0.5, 0.3453], ["H", 0.0, 0.8333, 0.3453], ["H", 1.0, 0.3333, 0.3453], ["Ga", 0.9986, 0.4963, 0.9969], ["Ga", 0.1633, 0.8314, 0.998], ["Ga", 0.0003, 0.0057, 0.0006], ["Ga", 0.1697, 0.3378, 0.0032], ["Ga", 0.3353, 0.6655, 0.9978], ["Ga", 0.3324, 0.1672, 0.0097], ["Ga", 0.4982, 0.5005, 0.0017], ["Ga", 0.6714, 0.8267, 0.9985], ["Ga", 0.508, 0.9956, 0.0001], ["Ga", 0.6539, 0.3208, 1.0], ["Ga", 0.8287, 0.6578, 0.9997], ["Ga", 0.8306, 0.1669, 0.9987], ["N", 0.1664, 0.6661, 0.0116], ["N", 0.3346, 0.9983, 0.0125], ["N", 0.1667, 0.1686, 0.016], ["N", 0.3357, 0.5043, 0.0153], ["N", 0.5027, 0.8272, 0.0131], ["N", 0.498, 0.335, 0.0156], ["N", 0.6677, 0.662, 0.0146], ["N", 0.8309, 0.9998, 0.0132], ["N", 0.6653, 0.1631, 0.0148], ["N", 0.8284, 0.4907, 0.0123], ["N", 0.9965, 0.8314, 0.0121], ["N", 0.9987, 0.3327, 0.0135], ["Ga", 0.1667, 0.6656, 0.0547], ["Ga", 0.3337, 0.9969, 0.0566], ["Ga", 0.1645, 0.1668, 0.058], ["Ga", 0.3342, 0.5017, 0.0567], ["Ga", 0.5005, 0.8314, 0.0554], ["Ga", 0.5025, 0.3361, 0.0577], ["Ga", 0.6675, 0.6671, 0.0563], ["Ga", 0.832, 0.0, 0.0555], ["Ga", 0.6671, 0.1662, 0.0562], ["Ga", 0.8334, 0.4988, 0.0551], ["Ga", 0.9993, 0.8327, 0.0553], ["Ga", 0.9986, 0.3334, 0.0557], ["N", 0.0, 0.5, 0.0698], ["N", 0.1667, 0.8333, 0.0698], ["N", 0.0, 0.0, 0.0698], ["N", 0.1667, 0.3333, 0.0698], ["N", 0.3333, 0.6667, 0.0698], ["N", 0.3333, 0.1667, 0.0698], ["N", 0.5, 0.5, 0.0698], ["N", 0.6667, 0.8333, 0.0698], ["N", 0.5, 0.0, 0.0698], ["N", 0.6667, 0.3333, 0.0698], ["N", 0.8333, 0.6667, 0.0698], ["N", 0.8333, 0.1667, 0.0698], ["Ga", 0.0, 0.5, 0.1121], ["Ga", 0.1667, 0.8333, 0.1121], ["Ga", 0.0, 0.0, 0.1121], ["Ga", 0.1667, 0.3333, 0.1121], ["Ga", 0.3333, 0.6667, 0.1121], ["Ga", 0.3333, 0.1667, 0.1121], ["Ga", 0.5, 0.5, 0.1121], ["Ga", 0.6667, 0.8333, 0.1121], ["Ga", 0.5, 0.0, 0.1121], ["Ga", 0.6667, 0.3333, 0.1121], ["Ga", 0.8333, 0.6667, 0.1121], ["Ga", 0.8333, 0.1667, 0.1121], ["N", 0.1667, 0.6667, 0.1259], ["N", 0.3333, 1.0, 0.1259], ["N", 0.1667, 0.1667, 0.1259], ["N", 0.3333, 0.5, 0.1259], ["N", 0.5, 0.8333, 0.1259], ["N", 0.5, 0.3333, 0.1259], ["N", 0.6667, 0.6667, 0.1259], ["N", 0.8333, 1.0, 0.1259], ["N", 0.6667, 0.1667, 0.1259], ["N", 0.8333, 0.5, 0.1259], ["N", 0.0, 0.8333, 0.1259], ["N", 1.0, 0.3333, 0.1259], ["Ga", 0.1667, 0.6667, 0.1681], ["Ga", 0.3333, 1.0, 0.1681], ["Ga", 0.1667, 0.1667, 0.1681], ["Ga", 0.3333, 0.5, 0.1681], ["Ga", 0.5, 0.8333, 0.1681], ["Ga", 0.5, 0.3333, 0.1681], ["Ga", 0.6667, 0.6667, 0.1681], ["Ga", 0.8333, 1.0, 0.1681], ["Ga", 0.6667, 0.1667, 0.1681], ["Ga", 0.8333, 0.5, 0.1681], ["Ga", 0.0, 0.8333, 0.1681], ["Ga", 1.0, 0.3333, 0.1681], ["N", 0.0, 0.5, 0.1819], ["N", 0.1667, 0.8333, 0.1819], ["N", 0.0, 0.0, 0.1819], ["N", 0.1667, 0.3333, 0.1819], ["N", 0.3333, 0.6667, 0.1819], ["N", 0.3333, 0.1667, 0.1819], ["N", 0.5, 0.5, 0.1819], ["N", 0.6667, 0.8333, 0.1819], ["N", 0.5, 0.0, 0.1819], ["N", 0.6667, 0.3333, 0.1819], ["N", 0.8333, 0.6667, 0.1819], ["N", 0.8333, 0.1667, 0.1819], ["Ga", 0.0, 0.5, 0.2241], ["Ga", 0.1667, 0.8333, 0.2241], ["Ga", 0.0, 0.0, 0.2241], ["Ga", 0.1667, 0.3333, 0.2241], ["Ga", 0.3333, 0.6667, 0.2241], ["Ga", 0.3333, 0.1667, 0.2241], ["Ga", 0.5, 0.5, 0.2241], ["Ga", 0.6667, 0.8333, 0.2241], ["Ga", 0.5, 0.0, 0.2241], ["Ga", 0.6667, 0.3333, 0.2241], ["Ga", 0.8333, 0.6667, 0.2241], ["Ga", 0.8333, 0.1667, 0.2241], ["N", 0.1667, 0.6667, 0.2379], ["N", 0.3333, 1.0, 0.2379], ["N", 0.1667, 0.1667, 0.2379], ["N", 0.3333, 0.5, 0.2379], ["N", 0.5, 0.8333, 0.2379], ["N", 0.5, 0.3333, 0.2379], ["N", 0.6667, 0.6667, 0.2379], ["N", 0.8333, 1.0, 0.2379], ["N", 0.6667, 0.1667, 0.2379], ["N", 0.8333, 0.5, 0.2379], ["N", 0.0, 0.8333, 0.2379], ["N", 1.0, 0.3333, 0.2379], ["H", 0.3333, 1.0, 0.2599], ["H", 0.1667, 0.1667, 0.2599], ["H", 0.3333, 0.5, 0.2599], ["H", 0.5, 0.8333, 0.2599], ["H", 0.6667, 0.6667, 0.2599], ["H", 0.6667, 0.1667, 0.2599], ["H", 0.8333, 0.5, 0.2599], ["H", 0.0, 0.8333, 0.2599], ["H", 1.0, 0.3333, 0.2599], ["O", 0.8754, 0.9582, 0.8517], ["O", 0.4072, 0.5112, 0.7375], ["O", 0.8084, 0.6297, 0.9588], ["O", 0.7714, 0.637, 0.7687], ["O", 0.3456, 0.361, 0.8606], ["O", 0.5888, 0.492, 0.7093], ["O", 0.5903, 0.3737, 0.8442], ["Nb", 0.0928, 0.0036, 0.778], ["La", 0.6041, 0.5706, 0.8603], ["O", 0.8563, 0.6955, 0.642], ["Nb", 0.3316, 0.4883, 0.9349], ["Nb", 0.18, 0.6572, 0.8164], ["La", 0.0336, 0.8658, 0.8563], ["O", 0.1997, 0.3705, 0.9645], ["O", 0.6417, 0.987, 0.8787], ["O", 0.3432, 0.6532, 0.9572], ["O", 0.5873, 0.7717, 0.7694], ["O", 0.5201, 0.3463, 0.7676], ["O", 0.1116, 0.4283, 0.7414], ["O", 0.9972, 0.9906, 0.6453], ["O", 0.5335, 0.9124, 0.8158], ["La", 0.7167, 0.7259, 0.729], ["O", 0.4997, 0.122, 0.815], ["Nb", 0.4911, 0.6967, 0.8047], ["O", 0.756, 0.7302, 0.9047], ["O", 0.33, 0.6422, 0.8352], ["O", 0.5489, 0.7371, 0.6959], ["Nb", 0.6559, 0.5961, 0.9332], ["La", 0.3984, 0.5014, 0.6749], ["O", 0.1409, 0.9965, 0.6895], ["La", 0.0176, 0.3932, 0.6889], ["O", 0.1467, 0.4256, 0.8015], ["O", 0.3317, 0.7496, 0.7835], ["O", 0.507, 0.9765, 0.9609], ["O", 0.043, 0.5329, 0.8424], ["O", 0.3813, 0.6815, 0.6437], ["O", 0.2284, 0.8282, 0.8329], ["La", 0.1598, 0.679, 0.9239], ["O", 0.6756, 0.8883, 0.6447], ["La", 0.3997, 0.2732, 0.8123], ["La", 0.7861, 0.3567, 0.8446], ["O", 0.1488, 0.8224, 0.6468], ["O", 0.9482, 0.4702, 0.6482], ["O", 0.5878, 0.269, 0.9627], ["O", 0.3102, 0.3148, 0.9191], ["O", 0.3723, 0.8834, 0.9078], ["O", 0.649, 0.4577, 0.9105], ["O", 0.0552, 0.6476, 0.7859], ["Nb", 0.0051, 0.835, 0.6656], ["O", 0.5536, 0.5085, 0.6433], ["O", 0.0333, 0.0554, 0.9628], ["La", 0.4407, 0.9797, 0.8617], ["O", 0.167, 0.8526, 0.9581], ["O", 0.9973, 0.1647, 0.6926], ["O", 0.2727, 0.0032, 0.7783], ["La", 0.1542, 0.3958, 0.8544], ["O", 0.4957, 0.5019, 0.9614], ["La", 0.3517, 0.6922, 0.7313], ["Nb", 0.0925, 0.3079, 0.7694], ["O", 0.4824, 0.9756, 0.6429], ["O", 0.4934, 0.2261, 0.7182], ["O", 0.9929, 0.499, 0.9569], ["O", 0.4399, 0.901, 0.6966], ["Nb", 0.8442, 0.0816, 0.8739], ["O", 0.6449, 0.7611, 0.8282], ["O", 0.0572, 0.1983, 0.8804], ["Nb", 0.2969, 0.1954, 0.8848], ["O", 0.8442, 0.0092, 0.9126], ["O", 0.8552, 0.2713, 0.8926], ["O", 0.197, 0.4834, 0.9087], ["O", 0.1623, 0.3212, 0.6477], ["O", 0.8181, 0.3819, 0.7096], ["La", 0.378, 0.0601, 0.9406], ["O", 0.1608, 0.0371, 0.9055], ["O", 0.448, 0.1695, 0.8945], ["O", 0.2902, 0.2776, 0.6982], ["La", 0.7797, 0.3513, 0.9331], ["O", 0.2271, 0.2361, 0.7594], ["Nb", 0.4308, 0.969, 0.7891], ["O", 0.8417, 0.1763, 0.837], ["La", 0.4106, 0.092, 0.6763], ["O", 0.0288, 0.7443, 0.8975], ["O", 0.9984, 0.848, 0.8031], ["La", 0.7385, 0.4786, 0.6718], ["O", 0.8361, 0.6261, 0.8366], ["La", 0.7961, 0.9976, 0.8034], ["Nb", 0.875, 0.6192, 0.7965], ["O", 0.4968, 0.6152, 0.9125], ["O", 0.6933, 0.7998, 0.9597], ["La", 0.5917, 0.8784, 0.9264], ["O", 0.8987, 0.7287, 0.697], ["O", 0.8258, 0.1895, 0.9595], ["O", 0.6132, 0.2755, 0.646], ["O", 0.067, 0.1217, 0.8029], ["La", 0.6963, 0.287, 0.7491], ["Nb", 0.4256, 0.3493, 0.7344], ["La", 0.9633, 0.869, 0.9325], ["O", 0.5515, 0.0361, 0.7597], ["La", 0.0191, 0.2212, 0.9321], ["O", 0.2579, 0.0858, 0.8502], ["Nb", 0.5086, 0.8391, 0.6652], ["Nb", 0.1357, 0.1584, 0.6732], ["O", 0.4566, 0.5157, 0.8095], ["O", 0.2395, 0.5717, 0.6935], ["O", 0.7978, 0.4232, 0.7955], ["O", 0.9488, 0.9416, 0.7529], ["O", 0.294, 0.1642, 0.6445], ["O", 0.8985, 0.1953, 0.7704]]}, "structure_after_r2scan": {"lattice_angstrom": [[9.567, 5.524, 0.0], [-9.567, 5.524, 0.0], [0.0, 0.0, 46.355]], "sites_fractional": [["Ga", 0.991, 0.4975, 0.6096], ["Ga", 0.1668, 0.8313, 0.6062], ["Ga", 0.0013, 0.999, 0.6045], ["Ga", 0.1685, 0.3326, 0.6069], ["Ga", 0.3362, 0.6664, 0.6042], ["Ga", 0.3292, 0.1678, 0.6057], ["Ga", 0.5087, 0.5008, 0.6054], ["Ga", 0.6664, 0.8384, 0.606], ["Ga", 0.4974, 0.9979, 0.6039], ["Ga", 0.6557, 0.324, 0.6079], ["Ga", 0.8323, 0.6689, 0.6033], ["Ga", 0.8335, 0.1667, 0.599], ["N", 0.1635, 0.6616, 0.5933], ["N", 0.3306, 0.9997, 0.5917], ["N", 0.1629, 0.1671, 0.591], ["N", 0.3354, 0.4977, 0.5924], ["N", 0.4998, 0.8336, 0.59], ["N", 0.4968, 0.3295, 0.5909], ["N", 0.6683, 0.6744, 0.5909], ["N", 0.8356, 0.0006, 0.5911], ["N", 0.6659, 0.1647, 0.5912], ["N", 0.8254, 0.4951, 0.5926], ["N", 0.0034, 0.8348, 0.5906], ["N", 0.0017, 0.3359, 0.5929], ["Ga", 0.1657, 0.6659, 0.5504], ["Ga", 0.3322, 0.0, 0.5497], ["Ga", 0.1667, 0.1671, 0.5494], ["Ga", 0.334, 0.4993, 0.5499], ["Ga", 0.5002, 0.8333, 0.5488], ["Ga", 0.4997, 0.3327, 0.5495], ["Ga", 0.6666, 0.6678, 0.5493], ["Ga", 0.8335, 0.9984, 0.5487], ["Ga", 0.6651, 0.1671, 0.5488], ["Ga", 0.832, 0.4986, 0.5504], ["Ga", 0.001, 0.8337, 0.5491], ["Ga", 0.0026, 0.3361, 0.5496], ["N", 0.0, 0.5, 0.5354], ["N", 0.1667, 0.8333, 0.5354], ["N", 0.0, 0.0, 0.5354], ["N", 0.1667, 0.3333, 0.5354], ["N", 0.3333, 0.6667, 0.5354], ["N", 0.3333, 0.1667, 0.5354], ["N", 0.5, 0.5, 0.5354], ["N", 0.6667, 0.8333, 0.5354], ["N", 0.5, 0.0, 0.5354], ["N", 0.6667, 0.3333, 0.5354], ["N", 0.8333, 0.6667, 0.5354], ["N", 0.8333, 0.1667, 0.5354], ["Ga", 0.0, 0.5, 0.4932], ["Ga", 0.1667, 0.8333, 0.4932], ["Ga", 0.0, 0.0, 0.4932], ["Ga", 0.1667, 0.3333, 0.4932], ["Ga", 0.3333, 0.6667, 0.4932], ["Ga", 0.3333, 0.1667, 0.4932], ["Ga", 0.5, 0.5, 0.4932], ["Ga", 0.6667, 0.8333, 0.4932], ["Ga", 0.5, 0.0, 0.4932], ["Ga", 0.6667, 0.3333, 0.4932], ["Ga", 0.8333, 0.6667, 0.4932], ["Ga", 0.8333, 0.1667, 0.4932], ["N", 0.1667, 0.6667, 0.4794], ["N", 0.3333, 1.0, 0.4794], ["N", 0.1667, 0.1667, 0.4794], ["N", 0.3333, 0.5, 0.4794], ["N", 0.5, 0.8333, 0.4794], ["N", 0.5, 0.3333, 0.4794], ["N", 0.6667, 0.6667, 0.4794], ["N", 0.8333, 1.0, 0.4794], ["N", 0.6667, 0.1667, 0.4794], ["N", 0.8333, 0.5, 0.4794], ["N", 0.0, 0.8333, 0.4794], ["N", 1.0, 0.3333, 0.4794], ["Ga", 0.1667, 0.6667, 0.4372], ["Ga", 0.3333, 1.0, 0.4372], ["Ga", 0.1667, 0.1667, 0.4372], ["Ga", 0.3333, 0.5, 0.4372], ["Ga", 0.5, 0.8333, 0.4372], ["Ga", 0.5, 0.3333, 0.4372], ["Ga", 0.6667, 0.6667, 0.4372], ["Ga", 0.8333, 1.0, 0.4372], ["Ga", 0.6667, 0.1667, 0.4372], ["Ga", 0.8333, 0.5, 0.4372], ["Ga", 0.0, 0.8333, 0.4372], ["Ga", 1.0, 0.3333, 0.4372], ["N", 0.0, 0.5, 0.4234], ["N", 0.1667, 0.8333, 0.4234], ["N", 0.0, 0.0, 0.4234], ["N", 0.1667, 0.3333, 0.4234], ["N", 0.3333, 0.6667, 0.4234], ["N", 0.3333, 0.1667, 0.4234], ["N", 0.5, 0.5, 0.4234], ["N", 0.6667, 0.8333, 0.4234], ["N", 0.5, 0.0, 0.4234], ["N", 0.6667, 0.3333, 0.4234], ["N", 0.8333, 0.6667, 0.4234], ["N", 0.8333, 0.1667, 0.4234], ["Ga", 0.0, 0.5, 0.3812], ["Ga", 0.1667, 0.8333, 0.3812], ["Ga", 0.0, 0.0, 0.3812], ["Ga", 0.1667, 0.3333, 0.3812], ["Ga", 0.3333, 0.6667, 0.3812], ["Ga", 0.3333, 0.1667, 0.3812], ["Ga", 0.5, 0.5, 0.3812], ["Ga", 0.6667, 0.8333, 0.3812], ["Ga", 0.5, 0.0, 0.3812], ["Ga", 0.6667, 0.3333, 0.3812], ["Ga", 0.8333, 0.6667, 0.3812], ["Ga", 0.8333, 0.1667, 0.3812], ["N", 0.1667, 0.6667, 0.3674], ["N", 0.3333, 1.0, 0.3674], ["N", 0.1667, 0.1667, 0.3674], ["N", 0.3333, 0.5, 0.3674], ["N", 0.5, 0.8333, 0.3674], ["N", 0.5, 0.3333, 0.3674], ["N", 0.6667, 0.6667, 0.3674], ["N", 0.8333, 1.0, 0.3674], ["N", 0.6667, 0.1667, 0.3674], ["N", 0.8333, 0.5, 0.3674], ["N", 0.0, 0.8333, 0.3674], ["N", 1.0, 0.3333, 0.3674], ["H", 0.3333, 1.0, 0.3453], ["H", 0.1667, 0.1667, 0.3453], ["H", 0.3333, 0.5, 0.3453], ["H", 0.5, 0.8333, 0.3453], ["H", 0.6667, 0.6667, 0.3453], ["H", 0.6667, 0.1667, 0.3453], ["H", 0.8333, 0.5, 0.3453], ["H", 0.0, 0.8333, 0.3453], ["H", 1.0, 0.3333, 0.3453], ["Ga", 0.0016, 0.5003, 0.9972], ["Ga", 0.1657, 0.835, 0.9977], ["Ga", 0.0017, 0.0074, 0.0006], ["Ga", 0.1709, 0.3404, 0.003], ["Ga", 0.3374, 0.6683, 0.9977], ["Ga", 0.3337, 0.1692, 0.0093], ["Ga", 0.4998, 0.5026, 0.001], ["Ga", 0.6728, 0.8297, 0.9981], ["Ga", 0.5091, 0.9987, 0.9991], ["Ga", 0.6556, 0.323, 0.9995], ["Ga", 0.8288, 0.6589, 0.9992], ["Ga", 0.8332, 0.1703, 0.9985], ["N", 0.1693, 0.6698, 0.0118], ["N", 0.3364, 0.0007, 0.0128], ["N", 0.1683, 0.1712, 0.016], ["N", 0.338, 0.5068, 0.0151], ["N", 0.5044, 0.8307, 0.0129], ["N", 0.4995, 0.3371, 0.0153], ["N", 0.6686, 0.6641, 0.0144], ["N", 0.8326, 0.0024, 0.0133], ["N", 0.6667, 0.1652, 0.0146], ["N", 0.8298, 0.493, 0.0124], ["N", 0.9973, 0.8325, 0.0121], ["N", 0.0009, 0.336, 0.0139], ["Ga", 0.1671, 0.6662, 0.0546], ["Ga", 0.334, 0.9972, 0.0563], ["Ga", 0.1647, 0.1672, 0.0578], ["Ga", 0.3346, 0.5021, 0.0564], ["Ga", 0.5008, 0.8321, 0.055], ["Ga", 0.5027, 0.3365, 0.0574], ["Ga", 0.6676, 0.6673, 0.0559], ["Ga", 0.832, 0.0004, 0.0553], ["Ga", 0.6672, 0.1664, 0.0559], ["Ga", 0.8334, 0.499, 0.0549], ["Ga", 0.9992, 0.8326, 0.055], ["Ga", 0.9987, 0.3338, 0.0556], ["N", 0.0, 0.5, 0.0698], ["N", 0.1667, 0.8333, 0.0698], ["N", 0.0, 0.0, 0.0698], ["N", 0.1667, 0.3333, 0.0698], ["N", 0.3333, 0.6667, 0.0698], ["N", 0.3333, 0.1667, 0.0698], ["N", 0.5, 0.5, 0.0698], ["N", 0.6667, 0.8333, 0.0698], ["N", 0.5, 0.0, 0.0698], ["N", 0.6667, 0.3333, 0.0698], ["N", 0.8333, 0.6667, 0.0698], ["N", 0.8333, 0.1667, 0.0698], ["Ga", 0.0, 0.5, 0.1121], ["Ga", 0.1667, 0.8333, 0.1121], ["Ga", 0.0, 0.0, 0.1121], ["Ga", 0.1667, 0.3333, 0.1121], ["Ga", 0.3333, 0.6667, 0.1121], ["Ga", 0.3333, 0.1667, 0.1121], ["Ga", 0.5, 0.5, 0.1121], ["Ga", 0.6667, 0.8333, 0.1121], ["Ga", 0.5, 0.0, 0.1121], ["Ga", 0.6667, 0.3333, 0.1121], ["Ga", 0.8333, 0.6667, 0.1121], ["Ga", 0.8333, 0.1667, 0.1121], ["N", 0.1667, 0.6667, 0.1259], ["N", 0.3333, 1.0, 0.1259], ["N", 0.1667, 0.1667, 0.1259], ["N", 0.3333, 0.5, 0.1259], ["N", 0.5, 0.8333, 0.1259], ["N", 0.5, 0.3333, 0.1259], ["N", 0.6667, 0.6667, 0.1259], ["N", 0.8333, 1.0, 0.1259], ["N", 0.6667, 0.1667, 0.1259], ["N", 0.8333, 0.5, 0.1259], ["N", 0.0, 0.8333, 0.1259], ["N", 1.0, 0.3333, 0.1259], ["Ga", 0.1667, 0.6667, 0.1681], ["Ga", 0.3333, 1.0, 0.1681], ["Ga", 0.1667, 0.1667, 0.1681], ["Ga", 0.3333, 0.5, 0.1681], ["Ga", 0.5, 0.8333, 0.1681], ["Ga", 0.5, 0.3333, 0.1681], ["Ga", 0.6667, 0.6667, 0.1681], ["Ga", 0.8333, 1.0, 0.1681], ["Ga", 0.6667, 0.1667, 0.1681], ["Ga", 0.8333, 0.5, 0.1681], ["Ga", 0.0, 0.8333, 0.1681], ["Ga", 1.0, 0.3333, 0.1681], ["N", 0.0, 0.5, 0.1819], ["N", 0.1667, 0.8333, 0.1819], ["N", 0.0, 0.0, 0.1819], ["N", 0.1667, 0.3333, 0.1819], ["N", 0.3333, 0.6667, 0.1819], ["N", 0.3333, 0.1667, 0.1819], ["N", 0.5, 0.5, 0.1819], ["N", 0.6667, 0.8333, 0.1819], ["N", 0.5, 0.0, 0.1819], ["N", 0.6667, 0.3333, 0.1819], ["N", 0.8333, 0.6667, 0.1819], ["N", 0.8333, 0.1667, 0.1819], ["Ga", 0.0, 0.5, 0.2241], ["Ga", 0.1667, 0.8333, 0.2241], ["Ga", 0.0, 0.0, 0.2241], ["Ga", 0.1667, 0.3333, 0.2241], ["Ga", 0.3333, 0.6667, 0.2241], ["Ga", 0.3333, 0.1667, 0.2241], ["Ga", 0.5, 0.5, 0.2241], ["Ga", 0.6667, 0.8333, 0.2241], ["Ga", 0.5, 0.0, 0.2241], ["Ga", 0.6667, 0.3333, 0.2241], ["Ga", 0.8333, 0.6667, 0.2241], ["Ga", 0.8333, 0.1667, 0.2241], ["N", 0.1667, 0.6667, 0.2379], ["N", 0.3333, 1.0, 0.2379], ["N", 0.1667, 0.1667, 0.2379], ["N", 0.3333, 0.5, 0.2379], ["N", 0.5, 0.8333, 0.2379], ["N", 0.5, 0.3333, 0.2379], ["N", 0.6667, 0.6667, 0.2379], ["N", 0.8333, 1.0, 0.2379], ["N", 0.6667, 0.1667, 0.2379], ["N", 0.8333, 0.5, 0.2379], ["N", 0.0, 0.8333, 0.2379], ["N", 1.0, 0.3333, 0.2379], ["H", 0.3333, 1.0, 0.2599], ["H", 0.1667, 0.1667, 0.2599], ["H", 0.3333, 0.5, 0.2599], ["H", 0.5, 0.8333, 0.2599], ["H", 0.6667, 0.6667, 0.2599], ["H", 0.6667, 0.1667, 0.2599], ["H", 0.8333, 0.5, 0.2599], ["H", 0.0, 0.8333, 0.2599], ["H", 1.0, 0.3333, 0.2599], ["O", 0.8794, 0.9791, 0.8503], ["O", 0.4187, 0.5224, 0.7364], ["O", 0.807, 0.6311, 0.9586], ["O", 0.7779, 0.6335, 0.766], ["O", 0.3444, 0.3743, 0.8603], ["O", 0.5946, 0.4997, 0.7082], ["O", 0.5887, 0.3857, 0.8425], ["Nb", 0.0915, 0.0084, 0.7753], ["La", 0.598, 0.5796, 0.8589], ["O", 0.8588, 0.6982, 0.6421], ["Nb", 0.3329, 0.4936, 0.935], ["Nb", 0.1837, 0.6704, 0.8161], ["La", 0.0247, 0.869, 0.8557], ["O", 0.1989, 0.3766, 0.9646], ["O", 0.645, 0.0066, 0.8793], ["O", 0.3476, 0.6599, 0.9573], ["O", 0.5983, 0.7875, 0.77], ["O", 0.5248, 0.357, 0.7681], ["O", 0.1222, 0.4377, 0.7415], ["O", 0.0001, 0.9922, 0.6452], ["O", 0.5334, 0.9269, 0.8158], ["La", 0.7151, 0.7291, 0.729], ["O", 0.4845, 0.1276, 0.8149], ["Nb", 0.4954, 0.7141, 0.8047], ["O", 0.7568, 0.7331, 0.9044], ["O", 0.3318, 0.6568, 0.8359], ["O", 0.5527, 0.7454, 0.6953], ["Nb", 0.6561, 0.5945, 0.9319], ["La", 0.4047, 0.506, 0.6754], ["O", 0.1458, 0.9985, 0.6891], ["La", 0.0226, 0.3974, 0.6889], ["O", 0.1503, 0.4342, 0.8019], ["O", 0.3371, 0.7601, 0.7835], ["O", 0.5108, 0.9851, 0.96], ["O", 0.0435, 0.5478, 0.8419], ["O", 0.3838, 0.6831, 0.6432], ["O", 0.2252, 0.8394, 0.8326], ["La", 0.1664, 0.6894, 0.9238], ["O", 0.6739, 0.8946, 0.644], ["La", 0.3943, 0.2869, 0.8115], ["La", 0.7882, 0.3779, 0.8457], ["O", 0.1504, 0.8207, 0.6466], ["O", 0.9511, 0.468, 0.6477], ["O", 0.5949, 0.2773, 0.9621], ["O", 0.303, 0.3177, 0.9193], ["O", 0.3747, 0.8928, 0.9073], ["O", 0.6564, 0.459, 0.9095], ["O", 0.0602, 0.6591, 0.785], ["Nb", 0.0097, 0.8367, 0.6659], ["O", 0.5556, 0.5099, 0.643], ["O", 0.0377, 0.0569, 0.9631], ["La", 0.4402, 0.9889, 0.8606], ["O", 0.1722, 0.8613, 0.9582], ["O", 0.0008, 0.1683, 0.6915], ["O", 0.2691, 0.0033, 0.7748], ["La", 0.1543, 0.414, 0.8558], ["O", 0.4966, 0.5031, 0.961], ["La", 0.3507, 0.6945, 0.7312], ["Nb", 0.0936, 0.3158, 0.7702], ["O", 0.48, 0.9788, 0.643], ["O", 0.5025, 0.2379, 0.7187], ["O", 0.9999, 0.5128, 0.9577], ["O", 0.4368, 0.903, 0.6965], ["Nb", 0.8456, 0.0971, 0.8737], ["O", 0.6441, 0.7785, 0.8297], ["O", 0.0682, 0.2084, 0.8794], ["Nb", 0.2769, 0.1993, 0.8827], ["O", 0.8459, 0.0142, 0.9113], ["O", 0.8744, 0.2866, 0.8931], ["O", 0.2022, 0.4961, 0.9086], ["O", 0.1693, 0.3239, 0.6473], ["O", 0.8273, 0.39, 0.7096], ["La", 0.3806, 0.0703, 0.9381], ["O", 0.148, 0.0396, 0.9048], ["O", 0.4298, 0.171, 0.8916], ["O", 0.2949, 0.279, 0.698], ["La", 0.7928, 0.3609, 0.9337], ["O", 0.2372, 0.2488, 0.7594], ["Nb", 0.4291, 0.9816, 0.7881], ["O", 0.8377, 0.1924, 0.8374], ["La", 0.4149, 0.0979, 0.6774], ["O", 0.0304, 0.7475, 0.8976], ["O", 0.9944, 0.8565, 0.8014], ["La", 0.7428, 0.4825, 0.6723], ["O", 0.8351, 0.6384, 0.8359], ["La", 0.7941, 0.0168, 0.8029], ["Nb", 0.8806, 0.6308, 0.7959], ["O", 0.4984, 0.6169, 0.912], ["O", 0.6958, 0.8071, 0.9596], ["La", 0.5946, 0.8836, 0.9259], ["O", 0.9049, 0.7312, 0.6969], ["O", 0.8354, 0.1986, 0.9596], ["O", 0.618, 0.2792, 0.6461], ["O", 0.0564, 0.1294, 0.7981], ["La", 0.7095, 0.3038, 0.7503], ["Nb", 0.4289, 0.3542, 0.7348], ["La", 0.9634, 0.8683, 0.9326], ["O", 0.5596, 0.0538, 0.7606], ["La", 0.0278, 0.2198, 0.9315], ["O", 0.2367, 0.0958, 0.8478], ["Nb", 0.5062, 0.841, 0.6652], ["Nb", 0.1404, 0.1609, 0.6729], ["O", 0.4624, 0.5333, 0.8097], ["O", 0.2448, 0.5792, 0.6926], ["O", 0.8064, 0.4346, 0.7967], ["O", 0.9574, 0.9453, 0.7485], ["O", 0.297, 0.163, 0.6443], ["O", 0.8968, 0.2138, 0.7695]]}, "definitions": "The barrier for holes is the channel's valence edge less the insulator's, and that for electrons is the insulator's conduction edge less the channel's. By our own rule, the glass's valence edge passes over one filled level for every 20 anions, which in oxides usually puts it 0.2 to 0.7 eV under the highest, and with nitrogen can put it further. Its conduction edge passes over up to as many empty levels that are spread over fewer than ten atoms.", "run_times": ["r²SCAN and HSE06 on the channel's crystal (4 atoms): 11 s on 16 vCPUs (Intel Xeon).", "melt, quench and vibrations of the glass with PET-MAD, 6 runs (93 atoms): 1,767 to 1,867 s each on 4 vCPUs (AMD EPYC).", "r²SCAN relaxation of the glass in the DFT code, 6 runs (93 atoms): 108 to 1,068 s each on 16 vCPUs (AMD EPYC, Intel Xeon).", "levels of the glass in the DFT code, once with HSE06 and twice with dielectric-dependent PBE0, 6 runs (93 atoms): 224 to 519 s each on 16 vCPUs (AMD EPYC, Intel Xeon).", "melt and quench of the insulator on the channel with PET-MAD, 10 runs (276 atoms): 713 to 1,403 s each on 16 vCPUs (AMD EPYC, Intel Xeon).", "r²SCAN relaxation of the stack in the DFT code, 10 runs (366 atoms): 435 to 1,606 s each on 16 vCPUs (AMD EPYC, Intel Xeon)."]}